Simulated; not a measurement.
{"formula": "Sr4Se3S", "space_group": "P4/mmm", "property": "band gap", "method": {"name": "HSE06, without phonons or spin–orbit coupling, but for the values that name the coupling", "program": "dft", "known_error": "In our tests on 150 semiconductors to which it gave 1 to 4 eV, HSE06 missed the measured gap by 0.3 eV on average, and was up to about 1 eV too narrow in ionic ones."}, "notes": ["The change that spin–orbit coupling makes to the gap is from HSE06 made self-consistent with it.", "In our tests on 16 gaps under 4 eV, HSE06 with the coupling was 0.2 eV narrower than measured on average, and it can be 1 eV narrower in an ionic crystal."], "values": {"band_gap_eV": 3.1, "gap_type": "direct", "valence_top_at": "Γ", "conduction_bottom_at": "Γ", "least_direct_gap_eV": 3.1, "band_gap_with_spin_orbit_eV": 2.96, "least_direct_gap_with_spin_orbit_eV": 2.96}, "structure": {"cell": {"a": 4.377, "c": 12.371}, "sites": [["Sr", "1a", 0, 0, 0], ["Sr", "1b", 0, 0, 0.5], ["Sr", "2h", 0.5, 0.5, 0.2549], ["Se", "1c", 0.5, 0.5, 0], ["Se", "2g", 0, 0, 0.2516], ["S", "1d", 0.5, 0.5, 0.5]], "relaxed_in": "r²SCAN+rVV10", "starting_structure": "a calculated one from the Open Quantum Materials Database"}, "ground_state": {"method": "r²SCAN+rVV10", "program": "dft", "energy_above_hull_meV_per_atom": 8, "band_gap_eV": 2.61, "magnetic_order": "none"}, "run_times": {"this_property": ["HSE06 single point with band energies (8 atoms, 36 k-points, bands at 1 k-point): 14 s on 16 vCPUs (Intel Xeon).", "r²SCAN+SOC single point with band energies (8 atoms, 32 k-points, with a search for the band edges over many further k-points): 4 s on 16 vCPUs (AMD EPYC).", "HSE06+SOC single point (8 atoms, 36 k-points): 78 s on 16 vCPUs (Intel Xeon).", "r²SCAN single point, 2 runs (8 atoms): 12 s (36 k-points) and 19 s (144 k-points) on 4 vCPUs (Intel Xeon).", "r²SCAN single point with band energies, 2 runs (8 atoms, 36 k-points): 10 s (bands at 8 k-points) and 16 s (bands at 40 k-points) on 4 vCPUs (Intel Xeon).", "Together these used 29 vCPU-minutes."]}}